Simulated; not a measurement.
{"formula": "Ba3GeO", "space_group": "Pnma", "property": "Raman spectrum", "method": {"name": "harmonic modes at Γ, from force constants by displacements in r²SCAN+rVV10, and Born charges and Raman tensors by perturbation theory in r²SCAN, with Placzek's formula for a powder's areas at 532 nm and 300 K, off resonance", "program": "The DFT code, with our own scripts for the modes, their symmetries and their areas", "known_error": "In our tests on 40 insulators, half of 110 measured Raman lines were met within 1.4%, and nine in ten within 7%."}, "notes": ["Strongest means of largest area. Widths aren't calculated, and a narrow line may stand taller."], "caution": "Some of these results are doubtful; see the notes after them.", "structure": {"cell": {"a": 7.58, "b": 10.705, "c": 7.511}, "sites": [["Ba", "4c", 0.0148, 0.25, 0.073], ["Ba", "8d", 0.217, 0.0379, 0.7162], ["Ge", "4c", 0.4706, 0.25, 0.9902], ["O", "4a", 0, 0, 0]], "relaxed_in": "r²SCAN+rVV10", "starting_structure": "a calculated one from the Materials Project"}, "values": {"lines_allowed_by_symmetry": 24, "strongest_line_cm-1": null, "strongest_line_percent_of_area": null, "strongest_line_efficiency_1e-9_per_cm_per_sr": null, "total_efficiency_1e-9_per_cm_per_sr": null, "lines": [{"frequency_cm-1": 32, "symmetry": "Ag", "area_percent_of_strongest": null, "kinetic_energy_and_motion": "Ba 94%"}, {"frequency_cm-1": 35, "symmetry": "B2g", "area_percent_of_strongest": null, "kinetic_energy_and_motion": "Ba 99%"}, {"frequency_cm-1": 36, "symmetry": "B1g", "area_percent_of_strongest": null, "kinetic_energy_and_motion": "Ba 98%"}, {"frequency_cm-1": 51, "symmetry": "Ag", "area_percent_of_strongest": null, "kinetic_energy_and_motion": "Ba 86%"}, {"frequency_cm-1": 53, "symmetry": "Ag", "area_percent_of_strongest": null, "kinetic_energy_and_motion": "Ba 91%"}, {"frequency_cm-1": 62, "symmetry": "B1g", "area_percent_of_strongest": null, "kinetic_energy_and_motion": "Ba 91%"}, {"frequency_cm-1": 63, "symmetry": "B2g", "area_percent_of_strongest": null, "kinetic_energy_and_motion": "Ba 70%, Ge 30%"}, {"frequency_cm-1": 63, "symmetry": "B3g", "area_percent_of_strongest": null, "kinetic_energy_and_motion": "Ba 94%"}, {"frequency_cm-1": 67, "symmetry": "B1g", "area_percent_of_strongest": null, "kinetic_energy_and_motion": "Ba 100%"}, {"frequency_cm-1": 67, "symmetry": "B3g", "area_percent_of_strongest": null, "kinetic_energy_and_motion": "Ba 99%"}, {"frequency_cm-1": 73, "symmetry": "Ag", "area_percent_of_strongest": null, "kinetic_energy_and_motion": "Ba 98%"}, {"frequency_cm-1": 89, "symmetry": "B3g", "area_percent_of_strongest": null, "kinetic_energy_and_motion": "Ge 64%, Ba 36%"}, {"frequency_cm-1": 91, "symmetry": "B2g", "area_percent_of_strongest": null, "kinetic_energy_and_motion": "Ge 76%, Ba 24%"}, {"frequency_cm-1": 92, "symmetry": "Ag", "area_percent_of_strongest": null, "kinetic_energy_and_motion": "Ge 63%, Ba 37%"}, {"frequency_cm-1": 98, "symmetry": "Ag", "area_percent_of_strongest": null, "kinetic_energy_and_motion": "Ge 52%, Ba 48%"}, {"frequency_cm-1": 99, "symmetry": "B1g", "area_percent_of_strongest": null, "kinetic_energy_and_motion": "Ba 75%, Ge 25%"}, {"frequency_cm-1": 100, "symmetry": "B2g", "area_percent_of_strongest": null, "kinetic_energy_and_motion": "Ba 66%, Ge 34%"}, {"frequency_cm-1": 106, "symmetry": "B2g", "area_percent_of_strongest": null, "kinetic_energy_and_motion": "Ba 96%"}, {"frequency_cm-1": 111, "symmetry": "B3g", "area_percent_of_strongest": null, "kinetic_energy_and_motion": "Ba 71%, Ge 29%"}, {"frequency_cm-1": 124, "symmetry": "B2g", "area_percent_of_strongest": null, "kinetic_energy_and_motion": "Ge 50%, Ba 50%"}, {"frequency_cm-1": 126, "symmetry": "Ag", "area_percent_of_strongest": null, "kinetic_energy_and_motion": "Ge 54%, Ba 46%"}, {"frequency_cm-1": 142, "symmetry": "B1g", "area_percent_of_strongest": null, "kinetic_energy_and_motion": "Ge 64%, Ba 36%"}, {"frequency_cm-1": 144, "symmetry": "B2g", "area_percent_of_strongest": null, "kinetic_energy_and_motion": "Ba 95%"}, {"frequency_cm-1": 157, "symmetry": "B3g", "area_percent_of_strongest": null, "kinetic_energy_and_motion": "Ba 100%"}], "optical_modes_by_where_symmetry_allows_them": {"Raman": "7Ag + 5B1g + 7B2g + 5B3g", "infrared": "9B1u + 7B2u + 9B3u", "neither Raman nor infrared": "8Au"}, "mean_electronic_permittivity": 14.06}, "ground_state": {"method": "r²SCAN+rVV10", "program": "dft", "energy_above_hull_meV_per_atom": 0, "magnetic_order": "none"}, "notes_on_the_results": {"notes": ["In r²SCAN+rVV10 the least direct gap is only 0.45 eV, under our limit of 0.7 eV, below which a response of third order depends strongly on the gap, and may not be converged. So the lines' areas are unsettled, and nothing that rests on them counts as a value.", "Its lines under 50 cm⁻¹ aren't counted among the strongest, in the shares or in the efficiencies. They lie close to the laser's own line, and their areas go nearly as the inverse square of an unsure frequency. As calculated, and in percent of the strongest line above 50 cm⁻¹, those areas are 22 at 32, 7 at 35 and 2 at 36 cm⁻¹.", "By the unsettled areas, the line of largest area above 50 cm⁻¹, at 51 cm⁻¹ and of symmetry Ag, has an efficiency of 179345 × 10⁻⁹ per cm and steradian, and 73% of the area of all the lines above 50 cm⁻¹. Together, they have 247042 × 10⁻⁹ per cm and steradian.", "In the vibration at 51 cm⁻¹, with the largest move of an atom taken as 0.1 Å, the first-order changes of length include +0.01 to +0.02 Å for Ba–O (2.72 to 2.73 Å long) and −0.08 to +0.03 Å for Ba–Ge (3.30 to 3.80 Å long, and changing most at 3.51).", "For the three strongest lines above 50 cm⁻¹ by the unsettled areas, the sites with at least 15% of the kinetic energy are: Ba2 (45%) and Ba1 (41%) in the Ag line at 51 cm⁻¹; Ge (63%) and Ba2 (31%) in the Ag line at 92 cm⁻¹; Ge (64%) and Ba2 (36%) in the B3g line at 89 cm⁻¹. An element's sites are numbered in the structure's order.", "With a least direct gap of only 0.45 eV in r²SCAN+rVV10, the Raman strengths are rough, and in our test a gap of 1.2 eV gave ZnO the wrong strongest line. They grow fast as a gap narrows, so any error in the gap shows in them, and a laser of 2.33 eV that is near the real gap, or above it, gives other strengths, by resonance.", "A separate calculation of its harmonic spectrum, by frozen waves, found no imaginary mode at its own wavevectors.", "The remaining notes are on the crystal's structure and ground state.", "In r²SCAN+rVV10, a gap as narrow as this crystal's is often half the real one, or less."]}, "run_times": {"this_property": ["r²SCAN+rVV10 finite-difference Γ-point phonons with their ground state (20 atoms, 72 k-points): 5.2 min on 16 vCPUs (AMD EPYC).", "r²SCAN DFPT permittivity and Born charges with their ground state (20 atoms, 72 k-points, 486-point k-mesh for the density and further k-points of its own for the field's response): 10 s on one H100 GPU.", "r²SCAN DFPT Raman tensors and χ⁽²⁾ with their ground state (20 atoms, 3×3×3 k-mesh, 486-point k-mesh for the density and further k-points of its own for the field's response): 54 min on 16 vCPUs (AMD EPYC).", "Together these used 16 vCPU-hours and 10 s of an H100."]}}